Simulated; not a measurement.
{"series": "dissociative adsorption, as the face changes (reaction: Te(C₂H₅)₂(g) → TeC₂H₅* + C₂H₅*; crystal: InP; cover of the other sites: none)", "what_changes": "the face", "about": "These values are gathered from the members' own records, and the series may have further members that aren't given here. A pair of members is compared in the methods that have both. The methods disagree on it if two put it in opposite orders, each by more than any stated margin, and it's otherwise too close to tell if one is within that margin. Signs are counted likewise. A percentage is null where the mean size is within the margin. Agreement between methods doesn't show that they're right.", "quantities": [{"quantity": "the adsorption energy, in eV", "methods_and_checks": ["Plane-wave PAW DFT on slabs in VASP 6.6.1, with no zero-point terms. A learned potential proposed the structures, r²SCAN+rVV10 converged them, and any other method is a single point on those. This sort of step missed our check against measurements. Against 3 measured activation energies of hydrides' and HCl's sticking on Si(001) and Ge(001), with zero-point terms added and the lowest of our mechanisms for each, r²SCAN+rVV10 was off by 0.33 eV on average (98% of their mean size), and too low in each. On the same structures the error was 0.26 eV (77%) in HSE06-D3(BJ), 0.21 eV (62%) in rev-vdW-DF2, 0.19 eV (57%) in RPBE. An apparent activation energy of sticking is only a rough measure of the saddle's energy from the gas. These checks, and any counts of repeated searches, are from calculations in our DFT code, another code. On our DFT code's structures for 81 cases, VASP's barriers and energies differed from that code's by a mean 0.016 eV in r²SCAN+rVV10 (1.4% of their mean size), by 0.009 eV or less in HSE06-D3(BJ) and RPBE (under 1%), and by 0.031 eV in rev-vdW-DF2 (3%). In the 38 quickest of 64 cases that were repeated whole, r²SCAN+rVV10's values differed by a median 0.013 eV (1%). But three of those searches ended with another path or site, and had values up to fourfold, or 1.5 eV, apart. RPBE has no dispersion term, so can put a state that dispersion binds, as it does a large adsorbed molecule, far too high. The methods' agreement is therefore also counted without it."], "members": [{"member": "(001)-2×4 with mixed dimers, at the two atoms of one dimer (bare In and bare P)", "r²SCAN+rVV10": -1.14, "HSE06-D3(BJ)": -1.27, "rev-vdW-DF2": -1.05, "RPBE": -0.33}, {"member": "(110), at two bonded surface atoms (bare In and bare P)", "r²SCAN+rVV10": -1.45, "HSE06-D3(BJ)": -1.69, "rev-vdW-DF2": -1.37, "RPBE": -0.27}], "agreement": {"margin": 0.03, "all methods but RPBE": {"on_each_member's_sign": {"agree": 2, "disagree": 0}, "on_each_pair's_order": {"agree": 1, "disagree": 0}}, "all methods": {"on_each_member's_sign": {"agree": 2, "disagree": 0}, "on_each_pair's_order": {"agree": 0, "disagree": 1}}, "HSE06-D3(BJ) against r²SCAN+rVV10": {"on_each_member's_sign": {"agree": 2, "disagree": 0}, "on_each_pair's_order": {"agree": 1, "disagree": 0}, "mean_difference": -0.185, "mean_absolute_difference_as_percent_of_the_mean_size": 14.3, "mean_absolute_difference_in_changes_between_members_as_percent_of_their_mean_size": 35.5}, "rev-vdW-DF2 against r²SCAN+rVV10": {"on_each_member's_sign": {"agree": 2, "disagree": 0}, "on_each_pair's_order": {"agree": 1, "disagree": 0}, "mean_difference": 0.085, "mean_absolute_difference_as_percent_of_the_mean_size": 6.6, "mean_absolute_difference_in_changes_between_members_as_percent_of_their_mean_size": 3.2}, "RPBE against r²SCAN+rVV10": {"on_each_member's_sign": {"agree": 2, "disagree": 0}, "on_each_pair's_order": {"agree": 0, "disagree": 1}, "mean_difference": 0.995, "mean_absolute_difference_as_percent_of_the_mean_size": 76.8, "mean_absolute_difference_in_changes_between_members_as_percent_of_their_mean_size": 119.4}}}, {"quantity": "the reaction energy, in eV", "methods_and_checks": ["Plane-wave PAW DFT on slabs in VASP 6.6.1, with no zero-point terms. A learned potential proposed the structures, r²SCAN+rVV10 converged them, and any other method is a single point on those. This sort of step missed our check against measurements. Against 3 measured activation energies of hydrides' and HCl's sticking on Si(001) and Ge(001), with zero-point terms added and the lowest of our mechanisms for each, r²SCAN+rVV10 was off by 0.33 eV on average (98% of their mean size), and too low in each. On the same structures the error was 0.26 eV (77%) in HSE06-D3(BJ), 0.21 eV (62%) in rev-vdW-DF2, 0.19 eV (57%) in RPBE. An apparent activation energy of sticking is only a rough measure of the saddle's energy from the gas. These checks, and any counts of repeated searches, are from calculations in our DFT code, another code. On our DFT code's structures for 81 cases, VASP's barriers and energies differed from that code's by a mean 0.016 eV in r²SCAN+rVV10 (1.4% of their mean size), by 0.009 eV or less in HSE06-D3(BJ) and RPBE (under 1%), and by 0.031 eV in rev-vdW-DF2 (3%). In the 38 quickest of 64 cases that were repeated whole, r²SCAN+rVV10's values differed by a median 0.013 eV (1%). But three of those searches ended with another path or site, and had values up to fourfold, or 1.5 eV, apart. RPBE has no dispersion term, so can put a state that dispersion binds, as it does a large adsorbed molecule, far too high. The methods' agreement is therefore also counted without it."], "members": [{"member": "(001)-2×4 with mixed dimers, at the two atoms of one dimer (bare In and bare P)", "r²SCAN+rVV10": -1.81, "HSE06-D3(BJ)": -2.01, "rev-vdW-DF2": -1.64, "RPBE": -0.97}, {"member": "(110), at two bonded surface atoms (bare In and bare P)", "r²SCAN+rVV10": -1.91, "HSE06-D3(BJ)": -2.22, "rev-vdW-DF2": -1.78, "RPBE": -0.54}], "agreement": {"margin": 0.03, "all methods but RPBE": {"on_each_member's_sign": {"agree": 2, "disagree": 0}, "on_each_pair's_order": {"agree": 1, "disagree": 0}}, "all methods": {"on_each_member's_sign": {"agree": 2, "disagree": 0}, "on_each_pair's_order": {"agree": 0, "disagree": 1}}, "HSE06-D3(BJ) against r²SCAN+rVV10": {"on_each_member's_sign": {"agree": 2, "disagree": 0}, "on_each_pair's_order": {"agree": 1, "disagree": 0}, "mean_difference": -0.255, "mean_absolute_difference_as_percent_of_the_mean_size": 13.7, "mean_absolute_difference_in_changes_between_members_as_percent_of_their_mean_size": 110.0}, "rev-vdW-DF2 against r²SCAN+rVV10": {"on_each_member's_sign": {"agree": 2, "disagree": 0}, "on_each_pair's_order": {"agree": 1, "disagree": 0}, "mean_difference": 0.15, "mean_absolute_difference_as_percent_of_the_mean_size": 8.1, "mean_absolute_difference_in_changes_between_members_as_percent_of_their_mean_size": 40.0}, "RPBE against r²SCAN+rVV10": {"on_each_member's_sign": {"agree": 2, "disagree": 0}, "on_each_pair's_order": {"agree": 0, "disagree": 1}, "mean_difference": 1.1, "mean_absolute_difference_as_percent_of_the_mean_size": 59.4, "mean_absolute_difference_in_changes_between_members_as_percent_of_their_mean_size": 530.0}}}]}